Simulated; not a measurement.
{"material": "amorphous Ti₀.₉Mg₀.₁O₁.₉ on 4H-SiC", "family": "amorphous insulators on GaN and silicon carbide", "design": {"channel": "4H-SiC", "host": "Ti", "guest": "Mg", "share": 0.1, "nitrogen": 0}, "what": "one periodic stack of amorphous Ti₀.₉Mg₀.₁O₁.₉ and 4H-SiC(0001), with two interfaces", "formula": "Mg3Ti31C120H24O77Si120", "method": "Quenched from the melt with the learned potential PET-MAD, and partly relaxed in r²SCAN with the channel's inner planes held. The barriers use this stack's line-up, HSE06 edges for the channel, and dielectric-dependent PBE0 edges for the vibrating glass. The channel is two mirrored halves, whose backs are capped with hydrogen and face each other across a gap.", "check_against_measurements": {"summary": "Barriers for holes were compared with 18 photoemission values from three groups, mostly of simple oxides on GaN. A change of insulator within one group's values was 0.63 eV off, against 1.03 eV for predicting no change, but among the metal oxides alone it was hardly better than predicting no change. Barriers for electrons failed the same check (1.6 eV off, no better than no change), and oxynitrides, the interface's own dipole and the other properties are unchecked.", "properties": {"barrier for holes": {"bar": "missed, with an error in a change of 0.63 eV, where 0.5 was allowed and predicting no change gives 1.03", "least_change_taken_as_resolved": "0.65 eV"}}, "failed": {"barrier for electrons": "an error in a change of 1.63 eV, against a bar of 0.50 and 1.60 for predicting no change"}}, "known_limit": "Against 12 measured cases on GaN and SiC, ten of this method's conduction edges were within about 0.8 eV, as often high as low. MgO's was about 3 eV too low, and that of an oxide of Al and Ti 1.5 eV too high. So a change in the barrier for electrons between insulators was no better than predicting none.", "caveats": ["By our own rule, a cell is partly crystallised if its cations' strongest Bragg peak is over half a perfect crystal's. Glassy ones have 0.15 to 0.4 of it, and some lie between.", "The hybrid's gaps of these glasses can miss those of real films by about 2 eV either way. Silica's is 9.9 eV against a measured 8.9 (Afanas'ev and Stesmans, 2000), and MgO's barriers on GaN are 2.3 eV for holes and 0.1 for electrons, against a measured 1.2 and 2.8 (Supardan and colleagues, 2019)."], "quench_ps": 13.8, "partly_crystallised": false, "strongest_bragg_peak_of_the_cations": 0.211, "barriers_ev": {"electrons": -0.341, "holes": 1.853}, "r2scan_gap_at_one_k_point_ev": 1.851, "largest_force_left_ev_angstrom": 0.051, "structure_from_learned_potential": {"lattice_angstrom": [[9.228, 5.328, 0.0], [-9.228, 5.328, 0.0], [0.0, 0.0, 43.786]], "sites_fractional": [["Si", 0.0042, 0.5079, 0.6265], ["Si", 0.1697, 0.8389, 0.6247], ["Si", 0.9982, 0.0031, 0.6262], ["Si", 0.169, 0.3404, 0.6268], ["Si", 0.3329, 0.6691, 0.6254], ["Si", 0.3367, 0.1743, 0.6269], ["Si", 0.497, 0.5027, 0.6267], ["Si", 0.6692, 0.8391, 0.6266], ["Si", 0.5041, 0.0073, 0.6271], ["Si", 0.6667, 0.3393, 0.6255], ["Si", 0.8351, 0.6694, 0.6276], ["Si", 0.8355, 0.17, 0.6252], ["C", 0.1687, 0.6714, 0.6106], ["C", 0.3369, 0.0069, 0.6122], ["C", 0.1674, 0.171, 0.6129], ["C", 0.3343, 0.5039, 0.611], ["C", 0.501, 0.8377, 0.6126], ["C", 0.5008, 0.3391, 0.6112], ["C", 0.6672, 0.6693, 0.6133], ["C", 0.8336, 0.0031, 0.6105], ["C", 0.6691, 0.1725, 0.6119], ["C", 0.8356, 0.5042, 0.6122], ["C", 0.0001, 0.8362, 0.6122], ["C", 0.002, 0.3389, 0.6124], ["Si", 0.1669, 0.6671, 0.5681], ["Si", 0.3343, 0.0015, 0.5688], ["Si", 0.1668, 0.1675, 0.5691], ["Si", 0.3335, 0.5004, 0.5683], ["Si", 0.5002, 0.8342, 0.5689], ["Si", 0.4999, 0.3344, 0.5684], ["Si", 0.6667, 0.6669, 0.5692], ["Si", 0.8332, 0.0003, 0.5682], ["Si", 0.6669, 0.1675, 0.5686], ["Si", 0.8338, 0.5008, 0.5688], ["Si", 0.9995, 0.8335, 0.5688], ["Si", 0.0005, 0.3344, 0.5688], ["C", 0.1667, 0.5, 0.5541], ["C", 0.3333, 0.8333, 0.5541], ["C", 0.1667, 1.0, 0.5541], ["C", 0.3333, 0.3333, 0.5541], ["C", 0.5, 0.6667, 0.5541], ["C", 0.5, 0.1667, 0.5541], ["C", 0.6667, 0.5, 0.5541], ["C", 0.8333, 0.8333, 0.5541], ["C", 0.6667, 1.0, 0.5541], ["C", 0.8333, 0.3333, 0.5541], ["C", 0.0, 0.6667, 0.5541], ["C", 0.0, 0.1667, 0.5541], ["Si", 0.1667, 0.5, 0.5109], ["Si", 0.3333, 0.8333, 0.5109], ["Si", 0.1667, 1.0, 0.5109], ["Si", 0.3333, 0.3333, 0.5109], ["Si", 0.5, 0.6667, 0.5109], ["Si", 0.5, 0.1667, 0.5109], ["Si", 0.6667, 0.5, 0.5109], ["Si", 0.8333, 0.8333, 0.5109], ["Si", 0.6667, 1.0, 0.5109], ["Si", 0.8333, 0.3333, 0.5109], ["Si", 0.0, 0.6667, 0.5109], ["Si", 0.0, 0.1667, 0.5109], ["C", 0.1667, 0.6667, 0.4965], ["C", 0.3333, 0.0, 0.4965], ["C", 0.1667, 0.1667, 0.4965], ["C", 0.3333, 0.5, 0.4965], ["C", 0.5, 0.8333, 0.4965], ["C", 0.5, 0.3333, 0.4965], ["C", 0.6667, 0.6667, 0.4965], ["C", 0.8333, 0.0, 0.4965], ["C", 0.6667, 0.1667, 0.4965], ["C", 0.8333, 0.5, 0.4965], ["C", 0.0, 0.8333, 0.4965], ["C", 0.0, 0.3333, 0.4965], ["Si", 0.1667, 0.6667, 0.4533], ["Si", 0.3333, 0.0, 0.4533], ["Si", 0.1667, 0.1667, 0.4533], ["Si", 0.3333, 0.5, 0.4533], ["Si", 0.5, 0.8333, 0.4533], ["Si", 0.5, 0.3333, 0.4533], ["Si", 0.6667, 0.6667, 0.4533], ["Si", 0.8333, 0.0, 0.4533], ["Si", 0.6667, 0.1667, 0.4533], ["Si", 0.8333, 0.5, 0.4533], ["Si", 0.0, 0.8333, 0.4533], ["Si", 0.0, 0.3333, 0.4533], ["C", 1.0, 0.5, 0.4391], ["C", 0.1667, 0.8333, 0.4391], ["C", 0.0, 0.0, 0.4391], ["C", 0.1667, 0.3333, 0.4391], ["C", 0.3333, 0.6667, 0.4391], ["C", 0.3333, 0.1667, 0.4391], ["C", 0.5, 0.5, 0.4391], ["C", 0.6667, 0.8333, 0.4391], ["C", 0.5, 1.0, 0.4391], ["C", 0.6667, 0.3333, 0.4391], ["C", 0.8333, 0.6667, 0.4391], ["C", 0.8333, 0.1667, 0.4391], ["Si", 1.0, 0.5, 0.3959], ["Si", 0.1667, 0.8333, 0.3959], ["Si", 0.0, 0.0, 0.3959], ["Si", 0.1667, 0.3333, 0.3959], ["Si", 0.3333, 0.6667, 0.3959], ["Si", 0.3333, 0.1667, 0.3959], ["Si", 0.5, 0.5, 0.3959], ["Si", 0.6667, 0.8333, 0.3959], ["Si", 0.5, 1.0, 0.3959], ["Si", 0.6667, 0.3333, 0.3959], ["Si", 0.8333, 0.6667, 0.3959], ["Si", 0.8333, 0.1667, 0.3959], ["C", 0.1667, 0.6667, 0.3815], ["C", 0.3333, 0.0, 0.3815], ["C", 0.1667, 0.1667, 0.3815], ["C", 0.3333, 0.5, 0.3815], ["C", 0.5, 0.8333, 0.3815], ["C", 0.5, 0.3333, 0.3815], ["C", 0.6667, 0.6667, 0.3815], ["C", 0.8333, 0.0, 0.3815], ["C", 0.6667, 0.1667, 0.3815], ["C", 0.8333, 0.5, 0.3815], ["C", 0.0, 0.8333, 0.3815], ["C", 0.0, 0.3333, 0.3815], ["H", 0.1667, 0.6667, 0.357], ["H", 0.3333, 0.0, 0.357], ["H", 0.1667, 0.1667, 0.357], ["H", 0.3333, 0.5, 0.357], ["H", 0.5, 0.8333, 0.357], ["H", 0.5, 0.3333, 0.357], ["H", 0.6667, 0.6667, 0.357], ["H", 0.8333, 0.0, 0.357], ["H", 0.6667, 0.1667, 0.357], ["H", 0.8333, 0.5, 0.357], ["H", 0.0, 0.8333, 0.357], ["H", 0.0, 0.3333, 0.357], ["Si", 0.9918, 0.4978, 0.9995], ["Si", 0.1636, 0.8368, 0.0078], ["Si", 0.9953, 0.0044, 0.9971], ["Si", 0.1603, 0.336, 0.0005], ["Si", 0.3313, 0.6665, 0.9994], ["Si", 0.3305, 0.1731, 0.0008], ["Si", 0.4919, 0.5, 0.9984], ["Si", 0.6643, 0.8411, 0.9973], ["Si", 0.4999, 0.0035, 0.9996], ["Si", 0.6598, 0.3339, 0.0002], ["Si", 0.8323, 0.6657, 0.9968], ["Si", 0.8295, 0.1704, 0.0014], ["C", 0.1626, 0.6673, 0.013], ["C", 0.3322, 0.0033, 0.0143], ["C", 0.1609, 0.1679, 0.0136], ["C", 0.3285, 0.5013, 0.0149], ["C", 0.4958, 0.8344, 0.0136], ["C", 0.4961, 0.3376, 0.0152], ["C", 0.6644, 0.6698, 0.011], ["C", 0.8314, 0.0025, 0.0138], ["C", 0.6625, 0.1678, 0.0153], ["C", 0.8294, 0.5007, 0.0141], ["C", 0.9964, 0.8373, 0.0133], ["C", 0.9961, 0.3363, 0.0153], ["Si", 0.166, 0.6658, 0.0578], ["Si", 0.3341, 0.0012, 0.0582], ["Si", 0.1652, 0.1671, 0.057], ["Si", 0.3331, 0.5002, 0.0575], ["Si", 0.5001, 0.8334, 0.0569], ["Si", 0.4996, 0.335, 0.0575], ["Si", 0.6661, 0.6669, 0.0558], ["Si", 0.8331, 0.0002, 0.057], ["Si", 0.6662, 0.1668, 0.0577], ["Si", 0.8321, 0.4997, 0.057], ["Si", 0.9985, 0.8343, 0.0576], ["Si", 0.999, 0.3337, 0.0578], ["C", 0.1667, 0.5, 0.0718], ["C", 0.3333, 0.8333, 0.0718], ["C", 0.1667, 1.0, 0.0718], ["C", 0.3333, 0.3333, 0.0718], ["C", 0.5, 0.6667, 0.0718], ["C", 0.5, 0.1667, 0.0718], ["C", 0.6667, 0.5, 0.0718], ["C", 0.8333, 0.8333, 0.0718], ["C", 0.6667, 1.0, 0.0718], ["C", 0.8333, 0.3333, 0.0718], ["C", 0.0, 0.6667, 0.0718], ["C", 0.0, 0.1667, 0.0718], ["Si", 0.1667, 0.5, 0.115], ["Si", 0.3333, 0.8333, 0.115], ["Si", 0.1667, 1.0, 0.115], ["Si", 0.3333, 0.3333, 0.115], ["Si", 0.5, 0.6667, 0.115], ["Si", 0.5, 0.1667, 0.115], ["Si", 0.6667, 0.5, 0.115], ["Si", 0.8333, 0.8333, 0.115], ["Si", 0.6667, 1.0, 0.115], ["Si", 0.8333, 0.3333, 0.115], ["Si", 0.0, 0.6667, 0.115], ["Si", 0.0, 0.1667, 0.115], ["C", 0.1667, 0.6667, 0.1294], ["C", 0.3333, 0.0, 0.1294], ["C", 0.1667, 0.1667, 0.1294], ["C", 0.3333, 0.5, 0.1294], ["C", 0.5, 0.8333, 0.1294], ["C", 0.5, 0.3333, 0.1294], ["C", 0.6667, 0.6667, 0.1294], ["C", 0.8333, 0.0, 0.1294], ["C", 0.6667, 0.1667, 0.1294], ["C", 0.8333, 0.5, 0.1294], ["C", 0.0, 0.8333, 0.1294], ["C", 0.0, 0.3333, 0.1294], ["Si", 0.1667, 0.6667, 0.1725], ["Si", 0.3333, 0.0, 0.1725], ["Si", 0.1667, 0.1667, 0.1725], ["Si", 0.3333, 0.5, 0.1725], ["Si", 0.5, 0.8333, 0.1725], ["Si", 0.5, 0.3333, 0.1725], ["Si", 0.6667, 0.6667, 0.1725], ["Si", 0.8333, 0.0, 0.1725], ["Si", 0.6667, 0.1667, 0.1725], ["Si", 0.8333, 0.5, 0.1725], ["Si", 0.0, 0.8333, 0.1725], ["Si", 0.0, 0.3333, 0.1725], ["C", 1.0, 0.5, 0.1868], ["C", 0.1667, 0.8333, 0.1868], ["C", 0.0, 0.0, 0.1868], ["C", 0.1667, 0.3333, 0.1868], ["C", 0.3333, 0.6667, 0.1868], ["C", 0.3333, 0.1667, 0.1868], ["C", 0.5, 0.5, 0.1868], ["C", 0.6667, 0.8333, 0.1868], ["C", 0.5, 1.0, 0.1868], ["C", 0.6667, 0.3333, 0.1868], ["C", 0.8333, 0.6667, 0.1868], ["C", 0.8333, 0.1667, 0.1868], ["Si", 1.0, 0.5, 0.23], ["Si", 0.1667, 0.8333, 0.23], ["Si", 0.0, 0.0, 0.23], ["Si", 0.1667, 0.3333, 0.23], ["Si", 0.3333, 0.6667, 0.23], ["Si", 0.3333, 0.1667, 0.23], ["Si", 0.5, 0.5, 0.23], ["Si", 0.6667, 0.8333, 0.23], ["Si", 0.5, 1.0, 0.23], ["Si", 0.6667, 0.3333, 0.23], ["Si", 0.8333, 0.6667, 0.23], ["Si", 0.8333, 0.1667, 0.23], ["C", 0.1667, 0.6667, 0.2444], ["C", 0.3333, 0.0, 0.2444], ["C", 0.1667, 0.1667, 0.2444], ["C", 0.3333, 0.5, 0.2444], ["C", 0.5, 0.8333, 0.2444], ["C", 0.5, 0.3333, 0.2444], ["C", 0.6667, 0.6667, 0.2444], ["C", 0.8333, 0.0, 0.2444], ["C", 0.6667, 0.1667, 0.2444], ["C", 0.8333, 0.5, 0.2444], ["C", 0.0, 0.8333, 0.2444], ["C", 0.0, 0.3333, 0.2444], ["H", 0.1667, 0.6667, 0.2689], ["H", 0.3333, 0.0, 0.2689], ["H", 0.1667, 0.1667, 0.2689], ["H", 0.3333, 0.5, 0.2689], ["H", 0.5, 0.8333, 0.2689], ["H", 0.5, 0.3333, 0.2689], ["H", 0.6667, 0.6667, 0.2689], ["H", 0.8333, 0.0, 0.2689], ["H", 0.6667, 0.1667, 0.2689], ["H", 0.8333, 0.5, 0.2689], ["H", 0.0, 0.8333, 0.2689], ["H", 0.0, 0.3333, 0.2689], ["O", 0.9427, 0.4993, 0.8484], ["O", 0.8319, 0.1847, 0.9641], ["Ti", 0.8287, 0.6396, 0.7065], ["O", 0.6957, 0.8545, 0.8272], ["Ti", 0.3759, 0.7507, 0.7375], ["O", 0.2388, 0.9753, 0.7886], ["Ti", 0.9383, 0.9674, 0.9179], ["O", 0.9863, 0.0017, 0.9598], ["Ti", 0.198, 0.92, 0.8913], ["Mg", 0.9505, 0.6412, 0.9261], ["Ti", 0.6868, 0.3472, 0.8941], ["Ti", 0.5115, 0.3298, 0.6881], ["O", 0.1399, 0.7499, 0.824], ["O", 0.7024, 0.0309, 0.7177], ["O", 0.0802, 0.1033, 0.8941], ["O", 0.9469, 0.7654, 0.7846], ["O", 0.5192, 0.3267, 0.9096], ["Ti", 0.1664, 0.6906, 0.6853], ["O", 0.0483, 0.7056, 0.7173], ["O", 0.5347, 0.8862, 0.9026], ["O", 0.1759, 0.7261, 0.9098], ["O", 0.2156, 0.0276, 0.8531], ["O", 0.7418, 0.1386, 0.7836], ["O", 0.6328, 0.1703, 0.9151], ["Ti", 0.6488, 0.0075, 0.933], ["O", 0.1839, 0.3646, 0.664], ["O", 0.0624, 0.2043, 0.7677], ["O", 0.4116, 0.8495, 0.8128], ["O", 0.9804, 0.0006, 0.6632], ["O", 0.7773, 0.8379, 0.8898], ["O", 0.6641, 0.0701, 0.8373], ["O", 0.176, 0.8348, 0.6618], ["O", 0.7892, 0.9245, 0.7727], ["O", 0.655, 0.3498, 0.6629], ["Mg", 0.703, 0.9634, 0.8704], ["O", 0.5249, 0.8024, 0.7673], ["O", 0.6495, 0.302, 0.8549], ["Mg", 0.1085, 0.8502, 0.7548], ["O", 0.0133, 0.2686, 0.8557], ["O", 0.8403, 0.16, 0.6626], ["O", 0.2845, 0.3205, 0.8482], ["O", 0.6365, 0.4947, 0.7156], ["O", 0.8937, 0.3937, 0.9055], ["O", 0.4814, 0.6646, 0.7198], ["Ti", 0.3937, 0.1058, 0.7631], ["O", 0.3189, 0.6545, 0.6629], ["Ti", 0.3181, 0.5052, 0.9385], ["Ti", 0.8756, 0.1516, 0.7525], ["O", 0.0226, 0.5345, 0.6637], ["O", 0.5516, 0.5822, 0.8558], ["Ti", 0.0391, 0.4282, 0.873], ["O", 0.3306, 0.5564, 0.8092], ["O", 0.8081, 0.7888, 0.7195], ["O", 0.2035, 0.5691, 0.7174], ["O", 0.7772, 0.5583, 0.896], ["O", 0.8599, 0.6711, 0.9614], ["O", 0.4575, 0.491, 0.9616], ["Ti", 0.1508, 0.1869, 0.7341], ["O", 0.8366, 0.6625, 0.6652], ["O", 0.9371, 0.3344, 0.7396], ["Ti", 0.0245, 0.528, 0.747], ["O", 0.2317, 0.5873, 0.8596], ["O", 0.506, 0.0173, 0.9626], ["Ti", 0.3629, 0.5123, 0.8476], ["O", 0.8471, 0.7061, 0.8369], ["Ti", 0.6657, 0.2274, 0.819], ["Ti", 0.8331, 0.0113, 0.6842], ["Ti", 0.5341, 0.035, 0.7059], ["Ti", 0.7335, 0.6684, 0.8716], ["Ti", 0.1129, 0.1532, 0.8538], ["O", 0.827, 0.0749, 0.9124], ["O", 0.3346, 0.8845, 0.8666], ["Ti", 0.8657, 0.8571, 0.8061], ["O", 0.2226, 0.7165, 0.7638], ["O", 0.5129, 0.1937, 0.7141], ["Ti", 0.6308, 0.9403, 0.801], ["O", 0.4581, 0.9891, 0.7497], ["O", 0.1295, 0.4072, 0.9113], ["O", 0.9908, 0.4886, 0.9617], ["O", 0.0277, 0.5222, 0.7894], ["O", 0.4784, 0.1288, 0.8077], ["O", 0.0106, 0.841, 0.9088], ["O", 0.3209, 0.6501, 0.962], ["Ti", 0.4822, 0.1897, 0.9378], ["O", 0.7465, 0.4318, 0.7992], ["O", 0.6454, 0.6207, 0.7727], ["Ti", 0.3046, 0.9567, 0.8264], ["Ti", 0.6647, 0.4631, 0.7634], ["O", 0.4766, 0.4924, 0.6649], ["Ti", 0.648, 0.749, 0.746], ["Ti", 0.2471, 0.6717, 0.8054], ["O", 0.392, 0.6003, 0.9033], ["Ti", 0.9696, 0.3328, 0.9377], ["O", 0.3033, 0.3536, 0.7165], ["O", 0.969, 0.1017, 0.7176], ["O", 0.3568, 0.1963, 0.6639], ["O", 0.6403, 0.3238, 0.9639], ["O", 0.6824, 0.8553, 0.6639], ["O", 0.3371, 0.1739, 0.9645], ["Ti", 0.3345, 0.7441, 0.8917], ["O", 0.4887, 0.3067, 0.7657], ["O", 0.9933, 0.0219, 0.8244], ["O", 0.218, 0.0604, 0.7387], ["O", 0.1474, 0.3447, 0.9632], ["Ti", 0.3221, 0.4969, 0.6904], ["O", 0.3214, 0.0343, 0.9165], ["O", 0.5231, 0.0261, 0.6641], ["Ti", 0.9354, 0.6013, 0.8163], ["O", 0.663, 0.8745, 0.961], ["O", 0.3607, 0.8453, 0.7047], ["O", 0.8453, 0.5214, 0.7426]]}, "structure_after_r2scan": {"lattice_angstrom": [[9.228, 5.328, 0.0], [-9.228, 5.328, 0.0], [0.0, 0.0, 43.786]], "sites_fractional": [["Si", 0.0038, 0.5035, 0.6259], ["Si", 0.1702, 0.8344, 0.625], ["Si", 0.9994, 0.0001, 0.6257], ["Si", 0.1684, 0.3352, 0.626], ["Si", 0.3332, 0.6639, 0.625], ["Si", 0.3365, 0.1695, 0.6264], ["Si", 0.4974, 0.4983, 0.6265], ["Si", 0.6698, 0.8358, 0.6265], ["Si", 0.5041, 0.0029, 0.6268], ["Si", 0.6663, 0.3358, 0.6256], ["Si", 0.8352, 0.6655, 0.6277], ["Si", 0.836, 0.1676, 0.6249], ["C", 0.169, 0.6678, 0.6105], ["C", 0.3366, 0.0026, 0.6122], ["C", 0.168, 0.1674, 0.6124], ["C", 0.3346, 0.4996, 0.6108], ["C", 0.5012, 0.8338, 0.6126], ["C", 0.5008, 0.3352, 0.611], ["C", 0.6675, 0.6662, 0.6135], ["C", 0.8339, 0.0005, 0.6104], ["C", 0.669, 0.1696, 0.612], ["C", 0.8351, 0.5006, 0.6122], ["C", 0.0008, 0.8329, 0.6125], ["C", 0.0021, 0.3357, 0.612], ["Si", 0.167, 0.6666, 0.568], ["Si", 0.3341, 0.0006, 0.5687], ["Si", 0.167, 0.1669, 0.5688], ["Si", 0.3336, 0.4997, 0.5682], ["Si", 0.5002, 0.8335, 0.5689], ["Si", 0.4999, 0.3338, 0.5683], ["Si", 0.6668, 0.6663, 0.5692], ["Si", 0.8332, 0.9998, 0.5681], ["Si", 0.6669, 0.1672, 0.5686], ["Si", 0.8336, 0.5001, 0.5688], ["Si", 0.9997, 0.8328, 0.5688], ["Si", 0.0005, 0.3339, 0.5686], ["C", 0.1667, 0.5, 0.5541], ["C", 0.3333, 0.8333, 0.5541], ["C", 0.1667, 1.0, 0.5541], ["C", 0.3333, 0.3333, 0.5541], ["C", 0.5, 0.6667, 0.5541], ["C", 0.5, 0.1667, 0.5541], ["C", 0.6667, 0.5, 0.5541], ["C", 0.8333, 0.8333, 0.5541], ["C", 0.6667, 1.0, 0.5541], ["C", 0.8333, 0.3333, 0.5541], ["C", 0.0, 0.6667, 0.5541], ["C", 0.0, 0.1667, 0.5541], ["Si", 0.1667, 0.5, 0.5109], ["Si", 0.3333, 0.8333, 0.5109], ["Si", 0.1667, 1.0, 0.5109], ["Si", 0.3333, 0.3333, 0.5109], ["Si", 0.5, 0.6667, 0.5109], ["Si", 0.5, 0.1667, 0.5109], ["Si", 0.6667, 0.5, 0.5109], ["Si", 0.8333, 0.8333, 0.5109], ["Si", 0.6667, 1.0, 0.5109], ["Si", 0.8333, 0.3333, 0.5109], ["Si", 0.0, 0.6667, 0.5109], ["Si", 0.0, 0.1667, 0.5109], ["C", 0.1667, 0.6667, 0.4965], ["C", 0.3333, 0.0, 0.4965], ["C", 0.1667, 0.1667, 0.4965], ["C", 0.3333, 0.5, 0.4965], ["C", 0.5, 0.8333, 0.4965], ["C", 0.5, 0.3333, 0.4965], ["C", 0.6667, 0.6667, 0.4965], ["C", 0.8333, 0.0, 0.4965], ["C", 0.6667, 0.1667, 0.4965], ["C", 0.8333, 0.5, 0.4965], ["C", 0.0, 0.8333, 0.4965], ["C", 0.0, 0.3333, 0.4965], ["Si", 0.1667, 0.6667, 0.4533], ["Si", 0.3333, 0.0, 0.4533], ["Si", 0.1667, 0.1667, 0.4533], ["Si", 0.3333, 0.5, 0.4533], ["Si", 0.5, 0.8333, 0.4533], ["Si", 0.5, 0.3333, 0.4533], ["Si", 0.6667, 0.6667, 0.4533], ["Si", 0.8333, 0.0, 0.4533], ["Si", 0.6667, 0.1667, 0.4533], ["Si", 0.8333, 0.5, 0.4533], ["Si", 0.0, 0.8333, 0.4533], ["Si", 0.0, 0.3333, 0.4533], ["C", 1.0, 0.5, 0.4391], ["C", 0.1667, 0.8333, 0.4391], ["C", 0.0, 0.0, 0.4391], ["C", 0.1667, 0.3333, 0.4391], ["C", 0.3333, 0.6667, 0.4391], ["C", 0.3333, 0.1667, 0.4391], ["C", 0.5, 0.5, 0.4391], ["C", 0.6667, 0.8333, 0.4391], ["C", 0.5, 1.0, 0.4391], ["C", 0.6667, 0.3333, 0.4391], ["C", 0.8333, 0.6667, 0.4391], ["C", 0.8333, 0.1667, 0.4391], ["Si", 1.0, 0.5, 0.3959], ["Si", 0.1667, 0.8333, 0.3959], ["Si", 0.0, 0.0, 0.3959], ["Si", 0.1667, 0.3333, 0.3959], ["Si", 0.3333, 0.6667, 0.3959], ["Si", 0.3333, 0.1667, 0.3959], ["Si", 0.5, 0.5, 0.3959], ["Si", 0.6667, 0.8333, 0.3959], ["Si", 0.5, 1.0, 0.3959], ["Si", 0.6667, 0.3333, 0.3959], ["Si", 0.8333, 0.6667, 0.3959], ["Si", 0.8333, 0.1667, 0.3959], ["C", 0.1667, 0.6667, 0.3815], ["C", 0.3333, 0.0, 0.3815], ["C", 0.1667, 0.1667, 0.3815], ["C", 0.3333, 0.5, 0.3815], ["C", 0.5, 0.8333, 0.3815], ["C", 0.5, 0.3333, 0.3815], ["C", 0.6667, 0.6667, 0.3815], ["C", 0.8333, 0.0, 0.3815], ["C", 0.6667, 0.1667, 0.3815], ["C", 0.8333, 0.5, 0.3815], ["C", 0.0, 0.8333, 0.3815], ["C", 0.0, 0.3333, 0.3815], ["H", 0.1667, 0.6667, 0.357], ["H", 0.3333, 0.0, 0.357], ["H", 0.1667, 0.1667, 0.357], ["H", 0.3333, 0.5, 0.357], ["H", 0.5, 0.8333, 0.357], ["H", 0.5, 0.3333, 0.357], ["H", 0.6667, 0.6667, 0.357], ["H", 0.8333, 0.0, 0.357], ["H", 0.6667, 0.1667, 0.357], ["H", 0.8333, 0.5, 0.357], ["H", 0.0, 0.8333, 0.357], ["H", 0.0, 0.3333, 0.357], ["Si", 0.9934, 0.4958, 0.9996], ["Si", 0.1649, 0.8335, 0.0072], ["Si", 0.9973, 0.9989, 0.997], ["Si", 0.1626, 0.3321, 0.0015], ["Si", 0.3332, 0.6629, 0.9998], ["Si", 0.3325, 0.1683, 0.0001], ["Si", 0.4946, 0.4958, 0.9996], ["Si", 0.665, 0.835, 0.9982], ["Si", 0.5017, 0.9982, 0.9996], ["Si", 0.6612, 0.329, 0.9996], ["Si", 0.8314, 0.6622, 0.9972], ["Si", 0.8316, 0.1659, 0.0006], ["C", 0.1641, 0.6643, 0.013], ["C", 0.3337, 0.9996, 0.0141], ["C", 0.1633, 0.164, 0.0134], ["C", 0.3304, 0.4979, 0.0154], ["C", 0.4973, 0.8307, 0.014], ["C", 0.4979, 0.3327, 0.0149], ["C", 0.6652, 0.6661, 0.012], ["C", 0.8331, 0.999, 0.0136], ["C", 0.6651, 0.1645, 0.0148], ["C", 0.8298, 0.4971, 0.0137], ["C", 0.9972, 0.8329, 0.0134], ["C", 0.9971, 0.3332, 0.0151], ["Si", 0.1661, 0.6656, 0.0579], ["Si", 0.3341, 0.0005, 0.0581], ["Si", 0.1657, 0.1662, 0.057], ["Si", 0.3335, 0.4997, 0.0577], ["Si", 0.5001, 0.8328, 0.0571], ["Si", 0.4997, 0.3338, 0.0574], ["Si", 0.6662, 0.6662, 0.0562], ["Si", 0.8335, 0.9999, 0.0568], ["Si", 0.6667, 0.1662, 0.0574], ["Si", 0.8319, 0.4987, 0.0569], ["Si", 0.9988, 0.8336, 0.0576], ["Si", 0.9987, 0.333, 0.0577], ["C", 0.1667, 0.5, 0.0718], ["C", 0.3333, 0.8333, 0.0718], ["C", 0.1667, 1.0, 0.0718], ["C", 0.3333, 0.3333, 0.0718], ["C", 0.5, 0.6667, 0.0718], ["C", 0.5, 0.1667, 0.0718], ["C", 0.6667, 0.5, 0.0718], ["C", 0.8333, 0.8333, 0.0718], ["C", 0.6667, 1.0, 0.0718], ["C", 0.8333, 0.3333, 0.0718], ["C", 0.0, 0.6667, 0.0718], ["C", 0.0, 0.1667, 0.0718], ["Si", 0.1667, 0.5, 0.115], ["Si", 0.3333, 0.8333, 0.115], ["Si", 0.1667, 1.0, 0.115], ["Si", 0.3333, 0.3333, 0.115], ["Si", 0.5, 0.6667, 0.115], ["Si", 0.5, 0.1667, 0.115], ["Si", 0.6667, 0.5, 0.115], ["Si", 0.8333, 0.8333, 0.115], ["Si", 0.6667, 1.0, 0.115], ["Si", 0.8333, 0.3333, 0.115], ["Si", 0.0, 0.6667, 0.115], ["Si", 0.0, 0.1667, 0.115], ["C", 0.1667, 0.6667, 0.1294], ["C", 0.3333, 0.0, 0.1294], ["C", 0.1667, 0.1667, 0.1294], ["C", 0.3333, 0.5, 0.1294], ["C", 0.5, 0.8333, 0.1294], ["C", 0.5, 0.3333, 0.1294], ["C", 0.6667, 0.6667, 0.1294], ["C", 0.8333, 0.0, 0.1294], ["C", 0.6667, 0.1667, 0.1294], ["C", 0.8333, 0.5, 0.1294], ["C", 0.0, 0.8333, 0.1294], ["C", 0.0, 0.3333, 0.1294], ["Si", 0.1667, 0.6667, 0.1725], ["Si", 0.3333, 0.0, 0.1725], ["Si", 0.1667, 0.1667, 0.1725], ["Si", 0.3333, 0.5, 0.1725], ["Si", 0.5, 0.8333, 0.1725], ["Si", 0.5, 0.3333, 0.1725], ["Si", 0.6667, 0.6667, 0.1725], ["Si", 0.8333, 0.0, 0.1725], ["Si", 0.6667, 0.1667, 0.1725], ["Si", 0.8333, 0.5, 0.1725], ["Si", 0.0, 0.8333, 0.1725], ["Si", 0.0, 0.3333, 0.1725], ["C", 1.0, 0.5, 0.1868], ["C", 0.1667, 0.8333, 0.1868], ["C", 0.0, 0.0, 0.1868], ["C", 0.1667, 0.3333, 0.1868], ["C", 0.3333, 0.6667, 0.1868], ["C", 0.3333, 0.1667, 0.1868], ["C", 0.5, 0.5, 0.1868], ["C", 0.6667, 0.8333, 0.1868], ["C", 0.5, 1.0, 0.1868], ["C", 0.6667, 0.3333, 0.1868], ["C", 0.8333, 0.6667, 0.1868], ["C", 0.8333, 0.1667, 0.1868], ["Si", 1.0, 0.5, 0.23], ["Si", 0.1667, 0.8333, 0.23], ["Si", 0.0, 0.0, 0.23], ["Si", 0.1667, 0.3333, 0.23], ["Si", 0.3333, 0.6667, 0.23], ["Si", 0.3333, 0.1667, 0.23], ["Si", 0.5, 0.5, 0.23], ["Si", 0.6667, 0.8333, 0.23], ["Si", 0.5, 1.0, 0.23], ["Si", 0.6667, 0.3333, 0.23], ["Si", 0.8333, 0.6667, 0.23], ["Si", 0.8333, 0.1667, 0.23], ["C", 0.1667, 0.6667, 0.2444], ["C", 0.3333, 0.0, 0.2444], ["C", 0.1667, 0.1667, 0.2444], ["C", 0.3333, 0.5, 0.2444], ["C", 0.5, 0.8333, 0.2444], ["C", 0.5, 0.3333, 0.2444], ["C", 0.6667, 0.6667, 0.2444], ["C", 0.8333, 0.0, 0.2444], ["C", 0.6667, 0.1667, 0.2444], ["C", 0.8333, 0.5, 0.2444], ["C", 0.0, 0.8333, 0.2444], ["C", 0.0, 0.3333, 0.2444], ["H", 0.1667, 0.6667, 0.2689], ["H", 0.3333, 0.0, 0.2689], ["H", 0.1667, 0.1667, 0.2689], ["H", 0.3333, 0.5, 0.2689], ["H", 0.5, 0.8333, 0.2689], ["H", 0.5, 0.3333, 0.2689], ["H", 0.6667, 0.6667, 0.2689], ["H", 0.8333, 0.0, 0.2689], ["H", 0.6667, 0.1667, 0.2689], ["H", 0.8333, 0.5, 0.2689], ["H", 0.0, 0.8333, 0.2689], ["H", 0.0, 0.3333, 0.2689], ["O", 0.9598, 0.4675, 0.8473], ["O", 0.841, 0.1768, 0.9628], ["Ti", 0.8322, 0.614, 0.7059], ["O", 0.696, 0.8122, 0.8267], ["Ti", 0.3871, 0.7324, 0.7361], ["O", 0.2449, 0.9446, 0.7889], ["Ti", 0.9468, 0.94, 0.9181], ["O", 0.9928, 0.9906, 0.9597], ["Ti", 0.2095, 0.8851, 0.8919], ["Mg", 0.9371, 0.6164, 0.9287], ["Ti", 0.6931, 0.3167, 0.8936], ["Ti", 0.5052, 0.3153, 0.6886], ["O", 0.1501, 0.7155, 0.8234], ["O", 0.712, 0.025, 0.7169], ["O", 0.0852, 0.0722, 0.8935], ["O", 0.9522, 0.7273, 0.7844], ["O", 0.5233, 0.2956, 0.9074], ["Ti", 0.1708, 0.6779, 0.6844], ["O", 0.0511, 0.681, 0.7177], ["O", 0.5448, 0.8635, 0.9015], ["O", 0.1932, 0.6974, 0.9075], ["O", 0.217, 0.9866, 0.8535], ["O", 0.7487, 0.1058, 0.7831], ["O", 0.6428, 0.1477, 0.9155], ["Ti", 0.6545, 0.9848, 0.9323], ["O", 0.1795, 0.3506, 0.6634], ["O", 0.072, 0.1759, 0.7669], ["O", 0.4212, 0.8165, 0.8107], ["O", 0.984, 0.9989, 0.6626], ["O", 0.7901, 0.8029, 0.8879], ["O", 0.6763, 0.0361, 0.8366], ["O", 0.1793, 0.825, 0.6622], ["O", 0.7968, 0.8907, 0.7728], ["O", 0.6524, 0.3452, 0.6632], ["Mg", 0.7134, 0.9292, 0.8702], ["O", 0.5386, 0.7787, 0.7648], ["O", 0.6658, 0.2719, 0.8542], ["Mg", 0.1148, 0.8213, 0.755], ["O", 0.0277, 0.238, 0.8561], ["O", 0.8432, 0.1599, 0.6623], ["O", 0.2878, 0.2718, 0.8411], ["O", 0.6364, 0.4829, 0.7173], ["O", 0.9028, 0.3642, 0.9048], ["O", 0.4824, 0.6365, 0.7185], ["Ti", 0.3977, 0.0788, 0.7644], ["O", 0.3177, 0.6416, 0.6624], ["Ti", 0.3276, 0.4971, 0.9407], ["Ti", 0.8838, 0.1236, 0.7521], ["O", 0.0219, 0.5252, 0.6634], ["O", 0.5436, 0.5427, 0.8549], ["Ti", 0.0543, 0.3977, 0.8732], ["O", 0.3319, 0.5199, 0.8034], ["O", 0.8198, 0.7614, 0.7221], ["O", 0.2081, 0.5476, 0.7159], ["O", 0.782, 0.5284, 0.8956], ["O", 0.8509, 0.6654, 0.9614], ["O", 0.4658, 0.4814, 0.9627], ["Ti", 0.1566, 0.1582, 0.7329], ["O", 0.8366, 0.6544, 0.6653], ["O", 0.9494, 0.3061, 0.7387], ["Ti", 0.0288, 0.4994, 0.7451], ["O", 0.2523, 0.5473, 0.8585], ["O", 0.5096, 0.0061, 0.9624], ["Ti", 0.3618, 0.4649, 0.8406], ["O", 0.8447, 0.6612, 0.8361], ["Ti", 0.6764, 0.1931, 0.8185], ["Ti", 0.8366, 0.0104, 0.683], ["Ti", 0.5393, 0.023, 0.7054], ["Ti", 0.7301, 0.6301, 0.8703], ["Ti", 0.1187, 0.1126, 0.8524], ["O", 0.8254, 0.0313, 0.9116], ["O", 0.3498, 0.8574, 0.865], ["Ti", 0.865, 0.8154, 0.8051], ["O", 0.2317, 0.6943, 0.7621], ["O", 0.5158, 0.1792, 0.7133], ["Ti", 0.64, 0.9061, 0.8003], ["O", 0.4659, 0.9692, 0.7491], ["O", 0.1426, 0.3938, 0.912], ["O", 0.9932, 0.4885, 0.9613], ["O", 0.0357, 0.4951, 0.7872], ["O", 0.4863, 0.0959, 0.8084], ["O", 0.0257, 0.8148, 0.9107], ["O", 0.3256, 0.6441, 0.9627], ["Ti", 0.4859, 0.1679, 0.9384], ["O", 0.7573, 0.3973, 0.7984], ["O", 0.6516, 0.59, 0.7749], ["Ti", 0.3143, 0.9249, 0.8267], ["Ti", 0.6731, 0.4342, 0.7639], ["O", 0.4759, 0.4823, 0.6646], ["Ti", 0.6482, 0.7038, 0.7448], ["Ti", 0.2545, 0.6422, 0.8027], ["O", 0.4119, 0.5881, 0.9069], ["Ti", 0.9846, 0.3321, 0.9394], ["O", 0.3076, 0.3266, 0.7144], ["O", 0.9718, 0.0717, 0.7174], ["O", 0.3559, 0.1865, 0.6636], ["O", 0.6441, 0.3126, 0.9631], ["O", 0.6858, 0.8523, 0.6638], ["O", 0.342, 0.1632, 0.9636], ["Ti", 0.3504, 0.7132, 0.8898], ["O", 0.4969, 0.2801, 0.7667], ["O", 0.9931, 0.9799, 0.8245], ["O", 0.2239, 0.0332, 0.7388], ["O", 0.1517, 0.3392, 0.9642], ["Ti", 0.3176, 0.4758, 0.6899], ["O", 0.3323, 0.0065, 0.9165], ["O", 0.5242, 0.0182, 0.6638], ["Ti", 0.9434, 0.5673, 0.8161], ["O", 0.6629, 0.8582, 0.9616], ["O", 0.3685, 0.8286, 0.7041], ["O", 0.8439, 0.4816, 0.7399]]}, "definitions": "The barrier for holes is the channel's valence edge less the insulator's, and that for electrons is the insulator's conduction edge less the channel's. By our own rule, the glass's valence edge passes over one filled level for every 20 anions, which in oxides usually puts it 0.2 to 0.7 eV under the highest, and with nitrogen can put it further. Its conduction edge passes over up to as many empty levels that are spread over fewer than ten atoms.", "run_times": ["r²SCAN and HSE06 on the channel's crystal (8 atoms): 8 s on 16 vCPUs (Intel Xeon).", "melt, quench and vibrations of the glass with PET-MAD, 6 runs (107 atoms): 1,479 to 1,655 s each on 4 vCPUs (Intel Xeon).", "r²SCAN relaxation of the glass in the DFT code, 6 runs (107 atoms): 259 to 1,138 s each on 16 vCPUs (Intel Xeon).", "levels of the glass in the DFT code, once with HSE06 and twice with dielectric-dependent PBE0, 6 runs (107 atoms): 349 to 669 s each on 16 vCPUs (AMD EPYC, Intel Xeon).", "melt and quench of the insulator on the channel with PET-MAD, 10 runs (279 atoms): 1,366 to 5,157 s each on 16 vCPUs (AMD EPYC).", "r²SCAN relaxation of the stack in the DFT code, 10 runs (375 atoms): 208 to 536 s each on 16 vCPUs (Intel Xeon)."]}